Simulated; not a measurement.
{"formula": "SrCa2Se3", "space_group": "Immm", "property": "band gap under pressure", "method": {"name": "r²SCAN+rVV10, from cells of slightly less and more volume with the shape and atoms relaxed, at 0 K", "program": "dft", "known_error": "In our tests of r²SCAN on nine mostly stiff crystals without moments, the gap's dE/d ln V was on average 1.0 eV from the measured one and its dE/dP 7 meV per GPa, though a soft crystal's error per GPa can be many times that."}, "notes": ["The remaining notes are on the crystal's structure and ground state.", "The gap in r²SCAN+rVV10 is typically 20 to 30% too narrow, by our tests."], "caution": "The crystal's structure or ground state is in some doubt; see the notes after the results.", "values": {"gap_slope_with_pressure_meV_per_GPa": -44.9, "gap_slope_with_log_volume_eV": 2.29, "least_direct_gap_slope_with_log_volume_eV": 1.39, "hydrostatic_bulk_modulus_GPa": 51.1}, "structure": {"cell": {"a": 4.253, "b": 6.04, "c": 12.774}, "sites": [["Sr", "2a", 0, 0, 0], ["Ca", "4i", 0, 0, 0.3337], ["Se", "2d", 0.5, 0, 0.5], ["Se", "4j", 0.5, 0, 0.174]], "relaxed_in": "r²SCAN+rVV10", "starting_structure": "a calculated one from the Alexandria database"}, "ground_state": {"method": "r²SCAN+rVV10", "program": "dft", "energy_above_hull_meV_per_atom": 15, "band_gap_eV": 2.49, "magnetic_order": "none"}, "notes_on_the_results": {"notes": ["With 2% less and more volume (steps of 0.02 in ln V), and the shape and atoms relaxed, the pressure changes by +1.06 and −0.98 GPa, which is a bulk modulus of 51.1 GPa. Each 1% of volume changes a by 0.33%, b by 0.34% and c by 0.33%.", "The r²SCAN+rVV10 gap changes by −47 meV when squeezed and by +45 meV when stretched, so dE/d ln V is 2.29 eV and dE/dP is −44.9 meV per GPa.", "The least direct gap changes by −29 meV when squeezed and by +27 meV when stretched, so its dE/d ln V is 1.39 eV and its dE/dP is −27.2 meV per GPa.", "The remaining notes are on the crystal's structure and ground state.", "Another structure of this formula, one from OQMD in space group P-3m1, lies 5 meV per atom below the crystal."]}, "run_times": {"this_property": ["r²SCAN+rVV10 relaxation in a fixed cell, 6 runs (6 atoms, 240 k-points): from 6 s (1 step) to 10 s (3 steps) on 16 vCPUs (AMD EPYC), summing to 44 s.", "r²SCAN+rVV10 single point with band energies, 3 runs (6 atoms, 72 k-points): from 10 s (bands at 59 k-points) to 10 s (bands at 47 k-points) on 4 vCPUs (AMD EPYC), summing to 30 s.", "Together these used 14 vCPU-minutes."]}}